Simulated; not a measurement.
{"formula": "Sr2Ca4As3F2", "space_group": "I4/mmm", "property": "plasma frequency and Fermi velocity", "method": {"name": "r²SCAN", "program": "The DFT code and BoltzTraP2 26.3.1", "known_error": "In our tests on 28 metals, its plasma frequencies missed the measured ones by 13% in the median and were mostly too high, most of all in the magnets Fe and FeSn, at 1.7 and 2.6 times the measured."}, "notes": ["BoltzTraP2 interpolated the bands from 218 irreducible k-points. The sums over the Fermi surface are at 300 K, without spin–orbit coupling. The plasma frequency is Drude's, unscreened. All electrons are taken to have one mean free path λ, which isn't calculated. Correlations that make electrons heavier are left out."], "structure": {"cell": {"a": 4.662, "c": 24.109}, "sites": [["Sr", "4e", 0, 0, 0.2993], ["Ca", "8g", 0, 0.5, 0.0771], ["As", "2a", 0, 0, 0], ["As", "4e", 0, 0, 0.1675], ["F", "4e", 0, 0, 0.4047]], "relaxed_in": "r²SCAN", "starting_structure": "a calculated one from the Alexandria database"}, "values": {"plasma_frequency_eV": 1.91, "rms_fermi_velocity_1e5_m_per_s": 3.4, "resistivity_times_mean_free_path_1e-16_ohm_m2": 49.1, "lowest_plasma_frequency_eV": 0.36, "highest_plasma_frequency_eV": 2.32, "resistivity_times_mean_free_path_along_best_axis_1e-16_ohm_m2": 33.3, "resistivity_times_mean_free_path_along_worst_axis_1e-16_ohm_m2": 919}, "ground_state": {"method": "r²SCAN", "program": "dft", "energy_above_hull_meV_per_atom": 64, "magnetic_order": "none"}, "notes_on_the_results": {"notes": ["The plasma frequency is 2.32 eV in the ab plane and 0.36 along c, with a root mean square of 1.91. On their own k-mesh, these sums have 0.29 states per eV and atom at the Fermi level.", "The resistivity times λ is 33.3 × 10⁻¹⁶ Ω m² in the ab plane and 919 along c, with a harmonic mean of 49.1."]}, "run_times": {"this_property": ["r²SCAN single point with band energies (11 atoms, 243 k-points, bands at 40 k-points): 15 s on 4 vCPUs (AMD EPYC).", "r²SCAN single point with band energies, 4 runs (11 atoms, 243 k-points): from 10 s (bands at 218 k-points) to 17 s (bands at 320 k-points) on 16 vCPUs, summing to 56 s.", "BoltzTraP2, band interpolation and Boltzmann transport, 3 runs (11 atoms, 6 bands): from 3 s (40 irreducible k-points) to 4 s (218 irreducible k-points) on 4 vCPUs (AMD EPYC), summing to 10 s.", "Together these used 17 vCPU-minutes."]}}